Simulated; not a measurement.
{"formula": "HfNi5", "space_group": "F-43m", "property": "electron–phonon coupling and superconductivity", "method": {"name": "An attempt at harmonic phonons and their coupling to the electrons by linear response in r²SCAN, without spin–orbit coupling, and then at the isotropic Eliashberg equations, with an assumed μ* of 0.13, the conventional value (arXiv:cond-mat/9604124), which we take at the phonons' root mean square energy", "program": "dft", "known_error": "In our tests on 39 superconductors it gave 0.3 to 5.5 times the measured transition temperature, and typically 1.3 times, on 20 its λ was typically 1.5 times the value inferred from experiment, and a few metals that hardly superconduct, or don't, got transitions of up to 12 K."}, "notes": ["Spin fluctuations are left out, and if they are strong here they would lower the transition, or remove it.", "In our test, V and two compounds of Ni got three to five times their measured transitions, and other crystals that are rich in V, Cr or Ni may too.", "The remaining notes are on the crystal's structure and ground state.", "r²SCAN can give a metal moments that are too large, or that the real one lacks, and can choose the wrong order."], "caution": "The crystal's structure or ground state is in some doubt; see the notes after the results.", "structure": {"cell": {"a": 6.618}, "sites": [["Hf", "4a", 0, 0, 0], ["Ni", "4c", 0.25, 0.25, 0.25], ["Ni", "16e", 0.6237, 0.6237, 0.6237]], "relaxed_in": "r²SCAN", "starting_structure": "a calculated one from the Materials Project"}, "values": {"electron_phonon_coupling_lambda": null, "superconducting_temperature_K": null}, "ground_state": {"method": "r²SCAN", "program": "dft", "energy_above_hull_meV_per_atom": 19, "magnetic_order": "ferromagnetic"}, "notes_on_the_results": {"notes": ["No value is given. The ground state has moments, which a run in PBEsol didn't keep, and this calculation is of the crystal without them.", "Its Fermi surface has features that are too fine for the mesh. There were 3 runs, in which the phonons' mesh, the k-points and the Fermi surface's mesh stood for supercells of the following widths. At 11, 34 and 92 Å, the Fermi surface wasn't well resolved, and λ was 0.36. At 11, 34 and 137 Å, the same happened. At 11, 34 and 183 Å, the same happened. No larger mesh was tried, by our limits on a calculation's memory and time. The run's numbers follow all the same. They may be far off.", "The DFT code relaxed the crystal again in r²SCAN, where its volume is 0.6% smaller. Linear response gave its harmonic phonons and their coupling to the electrons, on a mesh that stands for a supercell 11 Å wide. The electrons' smearing of 0.4 eV, with which the phonons were calculated, can hide a weak charge-density wave. For the sums over the Fermi surface, the phonons and their coupling were interpolated onto a much denser mesh.", "Coupling: λ = 0.36, with 1.21 states per eV per atom at r²SCAN's Fermi level. The density of states is averaged over much less than 0.1 eV, and a mean over that range differs from it. The phonons that couple have a logarithmic mean of 17.8 meV and a root mean square of 21.6 meV, so λ⟨ω²⟩ = 170 meV². That product goes inversely as the mass of the atoms that move, so it weighs light atoms most, and compares the strength of scattering only between crystals of like masses. The highest phonon is 51.6 meV.", "Phonons under 15.9 meV give half of λ. By wavevector, the 37% of the zone that couples most strongly gives half. The three lowest of the 18 branches give 25%. By the atoms that move, Hf gives 0.08 and Ni gives 0.28.", "Transition: the isotropic Eliashberg equations give 0.15 K with an assumed repulsion of μ* = 0.13 at the phonons' root mean square energy, 0.44 K with 0.10 and none down to 0.1 K with 0.16. McMillan's formula gives 0.17 K, and Allen and Dynes's 0.17 K.", "The anisotropic equations, which let the gap vary over the Fermi surface as it can in a clean crystal, and follow the density of states away from the Fermi level, give 0.30 K. At a quarter of that temperature, the middle 90% of the states at the Fermi level have gaps of 0.021 to 0.060 meV, a spread of 95% of their mean. With a transition under 1 K, that spread is unsure, and isn't among the values.", "The coupling makes the electrons 1 + λ = 1.36 times as heavy, and with that their heat capacity over the temperature is γ = 23.27 mJ/(mol K²) per formula unit. The bands alone give a plasma energy of E = 3.7 eV and a Fermi speed of v = 0.23 × 10⁶ m/s, in the mean over directions. Without defects, the London penetration depth is then ħc√(1 + λ)/E = 62 nm. Mitrović's fit gives a superconducting gap of Δ = 0.0233 meV for the isotropic transition, and so a coherence length of ħv/(πΔ(1 + λ)) = 1510 nm.", "With an eighth of the points on the mesh for the Fermi surface, λ comes out within 1%, and the transition within 0.1 K. The density of states on the mesh for the Fermi surface is 25% above the converged one, so λ is probably about as much too high. The figure that is given for the states at the Fermi level is the converged one, and not the mesh's. These numbers are from the run at 11, 34 and 183 Å. At q = (0.5, 0.5, 0.5) in the reciprocal axes of the cell that is given, where a distortion would double the primitive cell, the phonons are merely interpolated, so an instability there could be missed.", "The remaining notes are on the crystal's structure and ground state.", "Learned potentials relaxed some other structures of this formula and put them higher, and DFT didn't calculate them, so one may still be lower."]}, "run_times": {"this_property": ["r²SCAN single point, 2 runs (6 atoms): 5 s (5×5×5 k-mesh) and 9 s (11×11×11 k-mesh) on 4 vCPUs (AMD EPYC).", "r²SCAN relaxation (6 atoms, 8×8×8 k-mesh, 4 steps): 9 s on 4 vCPUs (AMD EPYC).", "r²SCAN DFPT electron–phonon coupling with its ground state, Boltzmann resistivity and Eliashberg equations (6 atoms, 432 k-points, 16-point q-mesh, 8,192-point fine k- and q-mesh): 25 min on 16 vCPUs (AMD EPYC).", "r²SCAN DFPT electron–phonon coupling with its ground state, Boltzmann resistivity and Eliashberg equations, 2 runs (6 atoms, 432 k-points, 16-point q-mesh): 14 min (27,648-point fine k- and q-mesh) and 20 min (65,536-point fine k- and q-mesh) on 60 vCPUs (Intel Xeon).", "Together these used 41 vCPU-hours."]}}